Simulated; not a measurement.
{"series": "on several surfaces: first ZrCl₄ binds at X–H and loses Cl as HCl; and in this step N₂H₄ replaces the grafted group's Cl with NHNH₂, releasing HCl", "what_changes": "the surface", "about": "These values are gathered from the members' own records, and the series may have further members that aren't given here. A pair of members is compared in the methods that have both. The methods disagree on it if two put it in opposite orders, each by more than any stated margin, and it's otherwise too close to tell if one is within that margin. Signs are counted likewise. A percentage is null where the mean size is within the margin. Agreement between methods doesn't show that they're right.", "quantities": [{"quantity": "the adsorption energy, in eV", "methods_and_checks": ["Plane-wave PAW DFT on slabs in VASP 6.6.1, with no zero-point terms. A learned potential proposed the structures, r²SCAN+rVV10 converged them, and any other method is a single point on those. This sort of step missed our check against measurements. Against 4 measured apparent activation energies, of silanes with silica's OH and of water with Al–CH₃, with zero-point terms added, r²SCAN+rVV10 was off by 0.27 eV on average (31% of their mean size), and too low in 2. On the same structures the error was 0.26 eV (30%) in HSE06-D3(BJ), 0.28 eV (33%) in rev-vdW-DF2, 0.48 eV (56%) in RPBE. Of 5 differences over 0.3 eV between those cases, r²SCAN+rVV10 had the right sign in 3, and was off by 0.45 eV (55%) on average. One reference was measured in supercritical CO₂, and one is our slope through two measured rates. No barrier of a metal precursor, or on a nitride, was checked. As a rough test of energies, one molecule's ligand exchanges in r²SCAN+rVV10 released this share of a whole cycle's measured heat, which includes the film's condensation: 72% for Al₂O₃. These checks, and any counts of repeated searches, are from calculations in our DFT code, another code. On our DFT code's structures for 81 cases, VASP's barriers and energies differed from that code's by a mean 0.016 eV in r²SCAN+rVV10 (1.4% of their mean size), by 0.009 eV or less in HSE06-D3(BJ) and RPBE (under 1%), and by 0.031 eV in rev-vdW-DF2 (3%). In the 38 quickest of 64 cases that were repeated whole, r²SCAN+rVV10's values differed by a median 0.013 eV (1%). But three of those searches ended with another path or site, and had values up to fourfold, or 1.5 eV, apart. RPBE has no dispersion term, so can put a state that dispersion binds, as it does a large adsorbed molecule, far too high. The methods' agreement is therefore also counted without it."], "members": [{"member": "α-cristobalite SiO₂(101) with 4.9 single silanols per nm²", "note": "Its own record lists a doubt.", "r²SCAN+rVV10": -1.45, "HSE06-D3(BJ)": -1.35, "rev-vdW-DF2": -1.35, "RPBE": -0.69}, {"member": "β-Si₃N₄(0001) with 6.0 NH₂ and 6.0 NH per nm²", "note": "Its own record lists a doubt.", "r²SCAN+rVV10": -0.73, "HSE06-D3(BJ)": -0.7, "rev-vdW-DF2": -0.67, "RPBE": -0.11}], "agreement": {"margin": 0.03, "all methods but RPBE": {"on_each_member's_sign": {"agree": 2, "disagree": 0}, "on_each_pair's_order": {"agree": 1, "disagree": 0}}, "all methods": {"on_each_member's_sign": {"agree": 2, "disagree": 0}, "on_each_pair's_order": {"agree": 1, "disagree": 0}}, "HSE06-D3(BJ) against r²SCAN+rVV10": {"on_each_member's_sign": {"agree": 2, "disagree": 0}, "on_each_pair's_order": {"agree": 1, "disagree": 0}, "mean_difference": 0.065, "mean_absolute_difference_as_percent_of_the_mean_size": 6.0, "mean_absolute_difference_in_changes_between_members_as_percent_of_their_mean_size": 9.7}, "rev-vdW-DF2 against r²SCAN+rVV10": {"on_each_member's_sign": {"agree": 2, "disagree": 0}, "on_each_pair's_order": {"agree": 1, "disagree": 0}, "mean_difference": 0.08, "mean_absolute_difference_as_percent_of_the_mean_size": 7.3, "mean_absolute_difference_in_changes_between_members_as_percent_of_their_mean_size": 5.6}, "RPBE against r²SCAN+rVV10": {"on_each_member's_sign": {"agree": 2, "disagree": 0}, "on_each_pair's_order": {"agree": 1, "disagree": 0}, "mean_difference": 0.69, "mean_absolute_difference_as_percent_of_the_mean_size": 63.3, "mean_absolute_difference_in_changes_between_members_as_percent_of_their_mean_size": 19.4}}}, {"quantity": "the reaction energy, in eV", "methods_and_checks": ["Plane-wave PAW DFT on slabs in VASP 6.6.1, with no zero-point terms. A learned potential proposed the structures, r²SCAN+rVV10 converged them, and any other method is a single point on those. This sort of step missed our check against measurements. Against 4 measured apparent activation energies, of silanes with silica's OH and of water with Al–CH₃, with zero-point terms added, r²SCAN+rVV10 was off by 0.27 eV on average (31% of their mean size), and too low in 2. On the same structures the error was 0.26 eV (30%) in HSE06-D3(BJ), 0.28 eV (33%) in rev-vdW-DF2, 0.48 eV (56%) in RPBE. Of 5 differences over 0.3 eV between those cases, r²SCAN+rVV10 had the right sign in 3, and was off by 0.45 eV (55%) on average. One reference was measured in supercritical CO₂, and one is our slope through two measured rates. No barrier of a metal precursor, or on a nitride, was checked. As a rough test of energies, one molecule's ligand exchanges in r²SCAN+rVV10 released this share of a whole cycle's measured heat, which includes the film's condensation: 72% for Al₂O₃. These checks, and any counts of repeated searches, are from calculations in our DFT code, another code. On our DFT code's structures for 81 cases, VASP's barriers and energies differed from that code's by a mean 0.016 eV in r²SCAN+rVV10 (1.4% of their mean size), by 0.009 eV or less in HSE06-D3(BJ) and RPBE (under 1%), and by 0.031 eV in rev-vdW-DF2 (3%). In the 38 quickest of 64 cases that were repeated whole, r²SCAN+rVV10's values differed by a median 0.013 eV (1%). But three of those searches ended with another path or site, and had values up to fourfold, or 1.5 eV, apart. RPBE has no dispersion term, so can put a state that dispersion binds, as it does a large adsorbed molecule, far too high. The methods' agreement is therefore also counted without it."], "members": [{"member": "α-cristobalite SiO₂(101) with 4.9 single silanols per nm²", "note": "Its own record lists a doubt.", "r²SCAN+rVV10": 0.23, "HSE06-D3(BJ)": 0.26, "rev-vdW-DF2": 0.23, "RPBE": 0.43}, {"member": "β-Si₃N₄(0001) with 6.0 NH₂ and 6.0 NH per nm²", "note": "Its own record lists a doubt.", "r²SCAN+rVV10": 0.76, "HSE06-D3(BJ)": 0.87, "rev-vdW-DF2": 0.75, "RPBE": 1.0}], "agreement": {"margin": 0.03, "all methods but RPBE": {"on_each_member's_sign": {"agree": 2, "disagree": 0}, "on_each_pair's_order": {"agree": 1, "disagree": 0}}, "all methods": {"on_each_member's_sign": {"agree": 2, "disagree": 0}, "on_each_pair's_order": {"agree": 1, "disagree": 0}}, "HSE06-D3(BJ) against r²SCAN+rVV10": {"on_each_member's_sign": {"agree": 2, "disagree": 0}, "on_each_pair's_order": {"agree": 1, "disagree": 0}, "mean_difference": 0.07, "mean_absolute_difference_as_percent_of_the_mean_size": 14.1, "mean_absolute_difference_in_changes_between_members_as_percent_of_their_mean_size": 15.1}, "rev-vdW-DF2 against r²SCAN+rVV10": {"on_each_member's_sign": {"agree": 2, "disagree": 0}, "on_each_pair's_order": {"agree": 1, "disagree": 0}, "mean_difference": -0.005, "mean_absolute_difference_as_percent_of_the_mean_size": 1.0, "mean_absolute_difference_in_changes_between_members_as_percent_of_their_mean_size": 1.9}, "RPBE against r²SCAN+rVV10": {"on_each_member's_sign": {"agree": 2, "disagree": 0}, "on_each_pair's_order": {"agree": 1, "disagree": 0}, "mean_difference": 0.22, "mean_absolute_difference_as_percent_of_the_mean_size": 44.4, "mean_absolute_difference_in_changes_between_members_as_percent_of_their_mean_size": 7.5}}}]}